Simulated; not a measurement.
{"formula": "Sr3Mg3Ga8", "space_group": "Immm", "property": "Bader charges", "method": {"name": "r²SCAN, with Bader's analysis of the density", "program": "our DFT code", "known_error": "In our tests on over 100 crystals, our DFT code's and VASP's mean charges of an element differed by 0.01 e in the median, and by about 0.3 e at most, in perchlorates, where our DFT code's match a calculation with all the electrons."}, "notes": ["Sites are numbered by element in the order of the structure's list, and are given only where an element's atoms differ by 0.05 e or more.", "A Bader charge is not an oxidation state: in a salt it's usually smaller, and in an alloy it also counts how the atoms share the space.", "Our own script averages the atoms' charges, and gives any maximum of the density on a bond between two like atoms of a non-metal or metalloid to those atoms.", "Electrons between the atoms, as in an electride, count as an atom's unless the density has a maximum there."], "values": {"mean_charges_e": {"Sr": 1.3, "Mg": 1.02, "Ga": -0.87}, "charges_of_unlike_sites_e": {"Sr1": 1.34, "Sr2": 1.28, "Mg1": 1.06, "Mg2": 1.01, "Ga1": -0.99, "Ga2": -0.76}, "mean_basin_volumes_Å3": {"Sr": 19.3, "Mg": 12.3, "Ga": 26.8}}, "structure": {"cell": {"a": 4.479, "b": 10.025, "c": 13.777}, "sites": [["Sr", "2a", 0, 0, 0], ["Sr", "4i", 0, 0, 0.2998], ["Mg", "2d", 0.5, 0, 0.5], ["Mg", "4h", 0, 0.2072, 0.5], ["Ga", "8l", 0, 0.273, 0.1484], ["Ga", "8l", 0, 0.3675, 0.3352]], "relaxed_in": "r²SCAN", "starting_structure": "a calculated one from the Alexandria database"}, "ground_state": {"method": "r²SCAN", "program": "our DFT code", "energy_above_hull_meV_per_atom": 32, "magnetic_order": "none"}, "run_times": {"this_property": ["Our DFT code, r²SCAN single point with Bader charges (14 atoms, 288 k-points): 23 s on 16 vCPUs (Intel Xeon)."]}}